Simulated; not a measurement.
{"formula": "RbMnCmWO6", "space_group": "P2_1", "property": "magnetic ground state among collinear orders", "method": {"name": "r²SCAN+U (U = 1.7 eV on Mn and 3 eV on W)", "program": "dft", "known_error": "On oxides and halides with a U in our tests, it told rightly whether a magnet has a net moment or is an antiferromagnet in 158 of 184, missed measured ordered moments by 0.3 μB on average, and gave an order to 10 of 11 that really have none."}, "notes": ["The moments are spins alone, and a site's is that within a sphere whose radius is about 0.4 of its atom's shortest bond.", "A label such as O3 counts that element's sites, in the structure's order.", "The values with spin–orbit coupling rest on a further run, with no atom moved and the spins started along c. All the others leave it out.", "Nearly all the compounds of Cm from which the hull is built are copies of like elements' compounds, so a missing competing phase is likelier than usual.", "The fillings of the 5f orbitals in these states weren't compared, so some of the difference between them may not be a coupling of the spins.", "In our tests on oxides, the gap in r²SCAN with a U missed measured ones by 0.5 eV on average, and was about as often too wide as too narrow."], "caution": "Some of these results are doubtful; see the notes after them.", "structure": {"cell": {"a": 5.477, "b": 5.578, "c": 9.382, "beta": 92.25}, "sites": [["Rb", "2a", 0.2342, 0, 0.0104], ["Mn", "2a", 0.255, 0.5082, 0.7052], ["Cm", "2a", 0.2627, 0.0478, 0.4999], ["W", "2a", 0.2269, 0.499, 0.2683], ["O", "2a", 0.053, 0.186, 0.7382], ["O", "2a", 0.0544, 0.2065, 0.2595], ["O", "2a", 0.1534, 0.4679, 0.4912], ["O", "2a", 0.2935, 0.5101, 0.0834], ["O", "2a", 0.4396, 0.7636, 0.335], ["O", "2a", 0.4881, 0.7918, 0.6639]], "relaxed_in": "r²SCAN+U (U = 1.7 eV on Mn and 3 eV on W)", "starting_structure": "a guess, made by putting other elements into another crystal's structure, with its cell estimated from like compounds, by learned potentials and a fit to DFT's volumes"}, "values": {"magnetic_order": "ferrimagnetic", "kind_of_order_is_decided_in_this_method": false, "net_moment_μB_per_formula_unit": 2.0, "magnetisation_T": 0.16, "site_moments_μB": {"Mn": -4.06, "Cm": 6.38, "W": -0.04, "O3": -0.05}, "with_spin_orbit": {"sizes_of_spin_moments_μB": {"Mn": 4.06, "Cm": 6.21}, "net_spin_moment_μB_per_formula_unit": 1.84}, "without_it_on_the_same_k_points": {"sizes_of_spin_moments_μB": {"Mn": 4.06, "Cm": 6.38}, "net_spin_moment_μB_per_formula_unit": 2.0}, "list_of_orders": [{"order": "spins opposed in all of the Cm–Mn pairs at 3.23 Å, all at 3.36 Å, all at 3.39 Å and all of the Mn–Mn pairs at 6.60 Å", "energy_meV_per_magnetic_atom": -23}, {"order": "the ground state's order (spins opposed in all of the Cm–Mn pairs at 3.23 Å, all at 3.36 Å, all at 3.39 Å and none of the Mn–Mn pairs at 6.60 Å)", "energy_meV_per_magnetic_atom": -23}, {"order": "spins opposed in all of the Cm–Mn pairs at 3.23 Å, none at 3.36 Å, all at 3.39 Å and none of the Mn–Mn pairs at 6.60 Å", "energy_meV_per_magnetic_atom": -23}, {"order": "parallel spins", "energy_meV_per_magnetic_atom": 0}]}, "ground_state": {"method": "r²SCAN+U", "program": "dft", "energy_above_hull_meV_per_atom": 12}, "notes_on_the_results": {"notes": ["By their coarse meshes of k-points, the list's energies can be several meV off.", "The magnetic order is undecided, since the lowest states are too close to rank with confidence. One of them has opposed spins and no net moment, and the values are for another. Spins are opposed in all of the Cm–Mn pairs at 3.21 Å and in all at 3.34 Å.", "No state is clearly lower than this one, of those found from 19 collinear starts. The list's distances and energies, per Mn or Cm atom, are from rougher runs with fewer k-points, on the structure relaxed from parallel spins. With the two compared states relaxed and with the full k-points, this state lies 25 meV per Mn or Cm atom below parallel spins. The list leaves out further states, from −23 up."]}}